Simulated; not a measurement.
{"material": "amorphous B₈₀Si₂₀ at 2.431 g/cm³", "family": "covalent amorphous films", "design": {"base": "B", "second": "Si", "second_percent": 20, "third": null, "third_percent": 0, "fourth": null, "fourth_percent": 0, "packing": 101}, "nominal_atomic_percent": {"B": 80.0, "Si": 20.0}, "method": "Learned potentials (NEPs) cooled 6 melts of about 100 atoms (starting temperature 2300 to 2500 K) at 4.9 to 22 K/ps, at the design's density. Of several coolings of each, the amorphous one of lowest energy was annealed by the learned potential PET-MAD. The amorphous ones were 6 from NEP89. r²SCAN+rVV10 then relaxed each glass's atoms at 0 K. Springs hindered gas molecules from forming while it was hot, and where there is Si they also hinder any O from bonding to C or H. The density is an input. So fast a quench leaves far more dangling bonds than a real film has, and the composition may really crystallise or unmix. VASP then calculated the cells in r²SCAN+rVV10 at one k-point, without spin. A cell counts as relaxed if no force is over 0.15 eV/Å. A learned potential proposes how the ions follow a strain or a field, and directions in which it slides are pinned. That can leave one cell's modulus a fifth too high. The moduli are Voigt's averages, an upper bound. Neighbours are counted within 0.4 Å of the sum of their covalent radii but not across four-membered rings, and their means are over the atoms other than hydrogen. The mean bond length averages each kind of bond's median, and leaves out bonds to hydrogen. The formation energy is from the elements' crystals and molecules, whose runs had their own cutoff and k-meshes, with no correction. The electrons' responses are plain r²SCAN's. The spectrum is of independent electrons on a finer mesh, with the empty bands raised by HSE06's shift. The index is at 633 nm, from ε∞ in a finite field, with that spectrum's dispersion. A defect's absorption can pull a cell's index below √ε∞.", "check_against_measurements": {"summary": "Against measurements on deposited films, at their measured densities, this method's mean error, and its root-mean-square error in a change, were: Young's modulus 15% high and 31% (9 cases, and 4 with no value); index 31% high and 76% (10 cases, and 7 with no value); dielectric constant κ 4% low and 23% (13 cases, and 1 with no value). Over amorphous materials of all sorts, they were 1% high and 2% for 50 bond lengths, and 1% high and 13% for 53 coordination numbers. The index did no better than predicting no change. No formation energy or thermal conductivity was compared.", "properties": {"Young's modulus": {"bar": "missed, with an error in a change of 31%, against a bar of 22% and 143% for predicting no change", "least_change_taken_as_resolved": "37%"}, "dielectric constant κ": {"bar": "missed, with an error in a change of 23%, against a bar of 15% and 40% for predicting no change", "least_change_taken_as_resolved": "27%"}, "mean bond length": {"bar": "missed, with an error in a change of 2.7% among films, against a bar of 2% and 22% for predicting no change", "least_change_taken_as_resolved": "4%"}, "mean coordination number": {"bar": "missed, with an error in a change of 13% (15% among films), against a bar of 10% and 69% for predicting no change", "least_change_taken_as_resolved": "17%"}}, "failed": {"refractive index": "an error in a change of 76%, against a bar of 3.5% and 18% for predicting no change"}}, "density_g_per_cm3": {"mean": 2.431, "standard_error": 0.0, "cells": 6}, "youngs_modulus_gpa": {"mean": 261.162, "standard_error": 3.012, "cells": 5}, "mean_coordination": {"mean": 5.483, "standard_error": 0.032, "cells": 6}, "mean_bond_length_angstrom": {"mean": 1.882, "standard_error": 0.004, "cells": 6}, "formation_energy_ev_per_atom": {"mean": 0.271, "standard_error": 0.006, "cells": 6}, "pressure_gpa": {"mean": -2.116, "standard_error": 0.657, "cells": 6}, "reuss_lower_bound_on_youngs_modulus_gpa": 250.17, "neighbours": {"B": {"B": {"number": 4.788, "median_distance_angstrom": 1.791}, "Si": {"number": 0.944, "median_distance_angstrom": 2.066}}, "Si": {"B": {"number": 3.775, "median_distance_angstrom": 2.066}, "Si": {"number": 0.717, "median_distance_angstrom": 2.377}}}, "notes_on_the_results": {"remarks": ["Cell 1 gave no response to a field. Its ε∞ was very uneven or far too large, as a level in the gap can make it, and is left out.", "Cell 2 gave no elastic constants. The learned potential, which proposes the ions' moves, kept sliding into other minima.", "Cell 2 gave no response to a field. Its ε∞ was very uneven or far too large, as a level in the gap can make it, and is left out.", "Cell 3 gave no response to a field. Its ε∞ was very uneven or far too large, as a level in the gap can make it, and is left out.", "Cell 4 gave no response to a field. Its ε∞ was very uneven or far too large, as a level in the gap can make it, and is left out.", "HSE06's highest filled and lowest empty levels at Γ, which may be a defect's, lie 0.48, 0.71, 0.67, 0.71 eV apart in the cells. It puts the six levels on each side of the gap 0.44 eV further apart, on average, than r²SCAN does."]}, "run_times": ["melt and quenches on learned NEPs in LAMMPS, and an anneal on PET-MAD-S 1.6, 6 runs (100 atoms): 4,742 to 6,138 s each on 4 vCPUs (AMD EPYC).", "r²SCAN+rVV10 relaxation in VASP, 6 runs (100 atoms): 337 to 1,178 s each on 16 vCPUs (AMD EPYC, Intel Xeon).", "r²SCAN response to a field in VASP, 4 runs (100 atoms): 738 to 1,276 s each on 16 vCPUs (AMD EPYC, Intel Xeon).", "r²SCAN+rVV10 force constants in VASP, 3 runs (100 atoms): 513 to 812 s each on 16 vCPUs (AMD EPYC).", "r²SCAN+rVV10 elastic constants in VASP, 5 runs (100 atoms): 393 to 1,053 s each on 16 vCPUs (AMD EPYC, Intel Xeon).", "HSE06 levels in VASP, 4 runs (100 atoms): 52 to 67 s each on 16 vCPUs (AMD EPYC).", "r²SCAN optical spectrum in VASP, 4 runs (100 atoms): 163 to 267 s each on 16 vCPUs (AMD EPYC, Intel Xeon).", "r²SCAN+rVV10 force constants in VASP, with no result: 234 s on 16 vCPUs (Intel Xeon).", "r²SCAN+rVV10 elastic constants in VASP, with no result: 323 s on 16 vCPUs (Intel Xeon)."]}